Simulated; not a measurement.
{"formula": "K2PuF6", "space_group": "Immm", "property": "magnetic ground state among collinear orders", "method": {"name": "r²SCAN+U (U = 1 eV on Pu)", "program": "dft", "known_error": "Our tests don't give its error for the magnetic order of a compound of Np or Pu, and it can choose the wrong order, or give one to a crystal that really has none."}, "notes": ["The moments are spins alone, and a site's is that within a sphere whose radius is about 0.4 of its atom's shortest bond.", "The values with spin–orbit coupling rest on a further run, with no atom moved and the spins started along c. All the others leave it out. A small change in an actinide's spin doesn't show that the coupling matters little.", "The moments on plutonium are the spins alone, without the orbital moment, which opposes the spin and is usually as large or larger. The real moments on plutonium, and their order, may be quite different, or they may vanish."], "caution": "Some of these results are doubtful; see the notes after them.", "values": {"magnetic_order": "ferromagnetic", "kind_of_order_is_decided_in_this_method": false, "net_moment_μB_per_formula_unit": 4.0, "magnetisation_T": 0.31, "site_moments_μB": {"Pu": 3.54}, "with_spin_orbit": {"sizes_of_spin_moments_μB": {"Pu": 3.39}, "net_spin_moment_μB_per_formula_unit": 3.85}, "without_it_on_the_same_k_points": {"sizes_of_spin_moments_μB": {"Pu": 3.54}, "net_spin_moment_μB_per_formula_unit": 4.0}, "list_of_orders": [{"order": "spins opposed in all of the Pu–Pu pairs at 4.05 Å, all at 6.06 Å and half at 7.18 Å", "energy_meV_per_magnetic_atom": -0.1}, {"order": "spins opposed in all of the Pu–Pu pairs at 4.05 Å, none at 6.06 Å and half at 7.18 Å", "energy_meV_per_magnetic_atom": -0.1}, {"order": "spins opposed in none of the Pu–Pu pairs at 4.05 Å, none at 6.06 Å and all at 7.18 Å", "energy_meV_per_magnetic_atom": 0.0}, {"order": "parallel spins", "energy_meV_per_magnetic_atom": 0}]}, "structure": {"cell": {"a": 4.048, "b": 6.057, "c": 12.364}, "sites": [["K", "4i", 0, 0, 0.3313], ["Pu", "2a", 0, 0, 0], ["F", "4h", 0, 0.2966, 0.5], ["F", "8l", 0, 0.2196, 0.1412]], "relaxed_in": "r²SCAN+U (U = 1 eV on Pu)", "starting_structure": "a calculated one, made by putting other elements into a structure from the Materials Project or the Crystallography Open Database and relaxing it with the learned potential PET-OMat"}, "ground_state": {"method": "r²SCAN+U", "program": "dft", "energy_above_hull_meV_per_atom": 0}, "notes_on_the_results": {"notes": ["By their coarse meshes of k-points, the list's energies can be several meV off.", "The lowest orders that were compared lie within 1 meV per magnetic atom of each other, so in this method the crystal would order only below about 10 K, if at all, unless other pairs of spins couple more strongly.", "The magnetic order is undecided, since the lowest states are too close to rank with confidence. One of them has opposed spins and no net moment, and the values are for another.", "No state is clearly lower than this one, of those found from six collinear starts. The list's distances and energies, per Pu, are from rougher runs with fewer k-points, on the structure relaxed from parallel spins. With the full k-points, and relaxed only where that promised a gain, the best other state lies 0.1 meV per Pu lower. That is so slight that parallel spins are shown by convention. The gap depends on the order: in r²SCAN+U and on the same k-points, another state, with opposed spins and no net moment, has a gap that is 0.18 eV wider. The list leaves out further states, from +0.1 up.", "An order of the f orbitals strains the crystal by up to 0.3% and shifts atoms by up to 0.03 Å, which is averaged out in the structure that is given. Before that averaging, Pu has 8 F (4 at 2.19, 2 at 2.35 and 2 at 2.39 Å).", "The electrons with a U may settle in several states, and this is the lowest that a search found in this cell. The orbitals with a U have less symmetry than the starting structure, and the atoms were free to follow. A run that starts from free atoms' orbitals, with high parallel spins, ends instead in another insulating state. That lies 10 meV per atom above the lowest state that a search of the orbitals finds, with both on a starting guess that a learned potential had relaxed and DFT hadn't."]}}